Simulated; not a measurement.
{"formula": "Sr3Zn2Al4", "space_group": "C2/m", "property": "Bader charges", "method": {"name": "r²SCAN, with Bader's analysis of the density", "program": "our DFT code", "known_error": "In our tests on over 100 crystals, our DFT code's and VASP's mean charges of an element differed by 0.01 e in the median, and by about 0.3 e at most, in perchlorates, where our DFT code's match a calculation with all the electrons."}, "notes": ["Sites are numbered by element in the order of the structure's list, and are given only where an element's atoms differ by 0.05 e or more.", "A Bader charge is not an oxidation state: in a salt it's usually smaller, and in an alloy it also counts how the atoms share the space.", "Our own script averages the atoms' charges, and gives any maximum of the density on a bond between two like atoms of a non-metal or metalloid to those atoms.", "Electrons between the atoms, as in an electride, count as an atom's unless the density has a maximum there."], "caution": "The crystal's structure or ground state is in some doubt; see the notes after the results.", "values": {"mean_charges_e": {"Sr": 1.31, "Zn": -1.04, "Al": -0.46}, "charges_of_unlike_sites_e": {"Al1": -0.26, "Al2": -0.66}, "mean_basin_volumes_Å3": {"Sr": 20.6, "Zn": 28.1, "Al": 28.5}}, "structure": {"cell": {"a": 11.455, "b": 4.631, "c": 9.046, "beta": 104.6}, "sites": [["Sr", "2a", 0, 0, 0], ["Sr", "4i", 0.3664, 0, 0.3146], ["Zn", "4i", 0.336, 0, 0.6725], ["Al", "4i", 0.0984, 0, 0.4222], ["Al", "4i", 0.2721, 0, 0.9321]], "relaxed_in": "r²SCAN", "starting_structure": "a calculated one from the Alexandria database"}, "ground_state": {"method": "r²SCAN", "program": "our DFT code", "energy_above_hull_meV_per_atom": 52, "magnetic_order": "none"}, "notes_on_the_results": {"notes": ["The remaining notes are on the crystal's structure and ground state.", "Started from a learned potential's guess instead, DFT relaxes the crystal into another form, with space group C2/m and 25.16 Å³ per atom, which is 9 meV per atom lower, and which the energy above the hull doesn't count."]}, "run_times": {"this_property": ["Our DFT code, r²SCAN single point with Bader charges (9 atoms, 450 k-points): 12 s on 16 vCPUs (AMD EPYC)."]}}